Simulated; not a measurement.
{"formula": "GdFe2", "space_group": "Fd-3m", "property": "relaxed structure and ground state", "method": {"name": "HSEsol", "program": "dft", "in_general": "The crystal is relaxed with density functional theory in a plane-wave PAW code, using HSEsol, a hybrid of PBEsol with a quarter of exact exchange at short range, with spin. DFT starts from a learned potential's guess (PET-MAD or PET-OMat) where that lies near the starting structure, and from the starting structure too where the guess goes far. A few collinear magnetic orders are tried wherever a moment survives, and the relaxation keeps the starting symmetry unless such an order lowers it. All this is at 0 K, for perfectly ordered crystals, without zero-point energy, spin–orbit coupling, a Hubbard U or long-range dispersion forces. Here r²SCAN relaxes each crystal first and searches its magnetic orders. HSEsol then relaxes it again on a coarser k-mesh, and its energy is corrected to the usual mesh by the change that r²SCAN shows between the two. In HSE06, where we tested it, that leaves an error of about 2 meV per atom in an insulator, and up to 20 in a metal. Where both functionals give a crystal no moments and a gap of over 0.15 eV, and r²SCAN shows that the coarser mesh displaces its structure, that is corrected in the same way.", "caveats": ["In a magnetic alloy or element, HSEsol has several states of the d orbitals, and one of lower symmetry may lie below this one. In our tests in HSE06 one did in four of eight such metals, by 0.04 to 0.21 eV per atom. Opposed spins can themselves lower the symmetry and reach such a state, so the difference between the two orders may be off by as much.", "HSEsol keeps HSE06's screening length, which HSE06's authors chose partly by its agreement with 13 solids' measured band gaps."]}, "notes": ["In a magnetic alloy or element, HSEsol has several states of the d orbitals, and one of lower symmetry may lie below this one. In our tests in HSE06 one did in four of eight such metals, by 0.04 to 0.21 eV per atom. Opposed spins can themselves lower the symmetry and reach such a state, so the difference between the two orders may be off by as much.", "HSEsol began from r²SCAN's result, and ran on a coarser k-mesh. Its energy is corrected to the usual mesh by the change that r²SCAN shows between the two, which in a metal leaves it uncertain by 5 to 20 meV per atom."], "values": {"volume_Å3_per_atom": 16.87, "density_g_per_cm3": 8.83, "formation_energy_eV_per_atom": 0.089, "band_gap_eV": 0.0, "magnetic_order": "ferrimagnetic", "net_spin_moment_μB_per_formula_unit": 3.19, "largest_atomic_spin_moment_μB": 7.74}, "structure": {"origin_choice": 2, "cell": {"a": 7.398}, "sites": [["Gd", "8a", 0.125, 0.125, 0.125], ["Fe", "16d", 0.5, 0.5, 0.5]], "relaxed_in": "HSEsol", "starting_structure": "a calculated one from the Materials Project", "before_relaxation": {"space_group": "Fd-3m", "origin_choice": 2, "cell": {"a": 7.38}, "sites": [["Gd", "8a", 0.125, 0.125, 0.125], ["Fe", "16d", 0.5, 0.5, 0.5]]}}, "notes_on_the_results": {"notes": ["Relaxed GdFe₂: space group Fd-3m, 6 atoms in the primitive cell, 16.87 Å³ per atom, 8.83 g/cm³", "Neighbours: Gd has 12 Fe at 3.07 Å and 4 Gd at 3.20 Å. Fe has 6 Fe at 2.62 Å and 6 Gd at 3.07 Å [icosahedron].", "Formation energy: 0.089 eV per atom, from ferromagnetic hcp Gd (space group P6_3/mmc) and ferromagnetic bcc Fe (space group Im-3m).", "Magnetism: ferrimagnetic, with a net moment of 3.19 μB per formula unit (μ₀M = 0.735 T). Spins are parallel out to 2.62 Å, and opposed in all of the Fe–Gd pairs at 3.07 Å and in none of the Gd–Gd pairs at 3.20 Å. The moments within atomic spheres, whose radii are about 0.4 of each atom's shortest bond and so grow with it, are Gd 7.74, Fe −2.90 μB. r²SCAN searched the magnetic orders from 11 collinear starts, and its best with opposed spins was then relaxed in HSEsol, as were parallel spins. In HSEsol it lies 225 meV per Gd or Fe atom below them, give or take 20 on these k-meshes. In r²SCAN itself, the best order with opposed spins lies 206 meV per Gd or Fe atom below parallel spins.", "r²SCAN had relaxed the crystal to 16.77 Å³ per atom.", "Band gap (HSEsol): none, so it is a metal."]}, "run_times": {"this_calculation": ["r²SCAN single point, 20 runs (spin-polarised): from 4 s (6 atoms, 5×5×5 k-mesh) to 26 s (12 atoms, 256 k-points, light settings) on 4 vCPUs (AMD EPYC), summing to 4.2 min.", "r²SCAN single point, 2 runs (12 atoms, 216 k-points, spin-polarised, light settings): 14 to 26 s each on 16 vCPUs (AMD EPYC).", "r²SCAN relaxation, 3 runs (6 atoms, spin-polarised, 5 steps): from 7 s (7×7×7 k-mesh) to 18 s (432 k-points) on 4 vCPUs (AMD EPYC), summing to 42 s.", "r²SCAN relaxation (12 atoms, 245 k-points, spin-polarised, 7 steps): 54 s on 16 vCPUs (AMD EPYC).", "HSEsol single point, 4 runs (6 atoms, 5×5×5 k-mesh, spin-polarised): 45 to 62 s each on 16 vCPUs, summing to 3.4 min.", "PBEsol+U single point, 4 runs (6 atoms, 3×3×3 k-mesh, spin-polarised): 3 to 4 s each on 4 vCPUs (AMD EPYC), summing to 15 s.", "PBEsol+U search for the lowest filling of the orbitals, 2 runs (6 atoms, 3×3×3 k-mesh, spin-polarised, light settings): 4 to 5 s each on 4 vCPUs (AMD EPYC).", "HSEsol relaxation, 2 runs (6 atoms, 5×5×5 k-mesh, spin-polarised): 1.8 min (3 steps) and 6.0 min (4 steps) on 16 vCPUs (Intel Xeon).", "Together these used 3.7 vCPU-hours."]}}